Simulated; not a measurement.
{"formula": "HgSe", "space_group": "F-43m", "property": "Seebeck coefficient against doping and temperature", "of": {"carriers": "holes"}, "method": {"name": "Boltzmann equation at a constant relaxation time, on r²SCAN's bands with spin–orbit coupling and without rVV10", "program": "The DFT code and BoltzTraP2 26.3.1", "known_error": "In our tests on six undoped semimetals at 300 K, it had the wrong sign in four, and missed the measured coefficients by 9 to 177 μV/K. In later tests with the DFT code on ScAs and WSi₂, whose bands overlap by over 1 eV, it had the right signs, and missed their small coefficients by up to 7 μV/K. In our tests on 18 doped crystals with gaps under 1 eV in r²SCAN, it missed 76 measured coefficients by 24 μV/K in the median, and nine in ten by under 100."}, "notes": ["BoltzTraP2 interpolated the bands from 92 k-points that symmetry leaves distinct, and misses further points near the edges by about 1 meV.", "Each mass is that of one parabolic band with as many holes and the same conductivity or Seebeck coefficient. Those are of the holes alone, and count the undoped crystal's own among them.", "While one sign of carrier conducts, the coefficient depends on how the relaxation time changes with energy, and not on its length. The second set of values has scattering in proportion to the density of states, which in doped crystals missed measurements by more, nearly always falling short, and sometimes had the wrong sign. Among undoped semimetals it had the measured sign in CoSi, NbP, NbAs, TaAs and ScAs, but on r²SCAN's bands not in Fe₂VAl.", "Doping only moves the Fermi level in the static crystal's bands, which is crude at 10²¹ per cm³. Phonon drag and polarons are left out, and whether the crystal can be so doped or so heated isn't calculated.", "The remaining notes are on the crystal's structure and ground state.", "A real form can lie above another if it is made at high pressure or temperature. DFT can also misrank two forms, as r²SCAN puts rutile above anatase, and hcp Co above bcc."], "caution": "Some of these results are doubtful; see the notes after them.", "values": {"net_doping_per_cm3": [1e+18, 1e+19, 1e+20, 1e+21], "seebeck_coefficient_microvolt_per_K": {"300 K": [-37, 83, 117, 48], "600 K": [-39, 7, 175, 90], "900 K": [-32, -7, 165, 125]}, "seebeck_coefficient_with_scattering_by_density_of_states_microvolt_per_K": {"300 K": [-102, -126, 26, 28], "600 K": [-87, -101, -97, 45], "900 K": [-77, -84, -114, 42]}, "conductivity_over_relaxation_time_1e18_per_ohm_m_s": {"300 K": [0.84, 0.83, 4.1, 36], "600 K": [2.3, 2.1, 4.3, 36], "900 K": [4.1, 3.9, 5.1, 36]}, "undoped_seebeck_coefficient_microvolt_per_K": {"300 K": -51, "600 K": -44, "900 K": -34}, "undoped_seebeck_coefficient_with_scattering_by_density_of_states_microvolt_per_K": {"300 K": -97, "600 K": -86, "900 K": -76}, "undoped_conductivity_over_relaxation_time_1e18_per_ohm_m_s": {"300 K": 0.88, "600 K": 2.3, "900 K": 4.1}, "undoped_carriers_of_each_sign_per_cm3": {"300 K": 3.6e+18, "600 K": 1.1e+19, "900 K": 2.2e+19}, "fermi_level_below_the_valence_band_top_eV": {"300 K": [-0.04, -0.01, 0.07, 0.3], "600 K": [-0.09, -0.07, 0.04, 0.29], "900 K": [-0.14, -0.12, -0.01, 0.27]}, "conductivity_mass_in_electron_masses": {"300 K": [0.65, 0.66, 0.69, 0.77], "600 K": [0.7, 0.7, 0.72, 0.77], "900 K": [0.74, 0.74, 0.74, 0.78]}, "seebeck_mass_in_electron_masses": {"300 K": [0.89, 0.9, 0.97, 1.6], "600 K": [1.1, 1.1, 1.1, 1.6], "900 K": [1.3, 1.3, 1.3, 1.6]}, "highest_power_factor_over_relaxation_time_1e10_W_per_m_K2_s": {"300 K": 8.7, "600 K": 30, "900 K": 56}, "doping_at_that_power_factor_per_cm3": {"300 K": 8e+20, "600 K": 1e+21, "900 K": 1e+21}, "seebeck_coefficient_at_that_power_factor_microvolt_per_K": {"300 K": 54, "600 K": 90, "900 K": 125}, "with_a_coefficient_of_at_least_100_microvolt_per_K": {"highest_power_factor_over_relaxation_time_1e10_W_per_m_K2_s": {"300 K": 5.8, "600 K": 29}, "doping_at_that_power_factor_per_cm3": {"300 K": 1e+20, "600 K": 8e+20}, "seebeck_coefficient_at_that_power_factor_microvolt_per_K": {"300 K": 101, "600 K": 100}}, "overlap_of_these_bands_eV": 0.01}, "structure": {"cell": {"a": 6.144}, "sites": [["Hg", "4a", 0, 0, 0], ["Se", "4c", 0.25, 0.25, 0.25]], "relaxed_in": "r²SCAN+rVV10", "starting_structure": "a measured one from the Crystallography Open Database"}, "ground_state": {"method": "r²SCAN+rVV10", "program": "dft", "energy_above_hull_meV_per_atom": 24, "magnetic_order": "none"}, "notes_on_the_results": {"notes": ["The undoped crystal's own electrons and holes change the coefficient by 10 μV/K or more up to 10¹⁹ per cm³ at 300 K, up to 10²⁰ at 600 K and up to 10²⁰ at 900 K, and the second set's often at heavier doping and lower temperature too. Those values, of which some even have their sign reversed, hang on the overlap, and on giving electrons and holes the same relaxation time. r²SCAN can close a real gap. HSE06 gives these bands no gap.", "The bands have next to no gap or overlap, against a gap or overlap of under 0.05 eV without spin–orbit coupling. A narrow gap or an overlap can change much with the method, and these results with it.", "Within 0.3 eV of their top, the valence bands have maxima at Γ (one valley) and at a point near k = (0.05, 0.05, 0) (one valley, 0.20 eV lower). Here k is in the reciprocal axes of the conventional cell. Valleys with a barrier of under 15 meV between them count as one.", "If the real crystal has a gap, even HSE06 may leave it too narrow or closed, since the structure was relaxed without one, which can move the bonds that set it.", "The undoped values hang on the overlap, and the coefficient above all on the assumption that electrons and holes have the same relaxation time.", "The highest power factor is sought among the dopings of 10¹⁷ to 10²¹ per cm³ that give the coefficient the carriers' own sign, and leave the Fermi level within 0.5 eV of the overlap. At 600 and 900 K it is still rising at one of those limits. At 300 and 600 K its coefficient is under 100 μV/K in size, so the carriers' own conduction of heat would leave a poor thermoelectric.", "The remaining notes are on the crystal's structure and ground state.", "The crystal lies 24 meV per atom above another structure of this formula, one from the Materials Project in space group P3_221.", "The ground state's bands, in r²SCAN+rVV10, touch or overlap only slightly, and that functional can close a real gap."]}, "run_times": {"this_property": ["r²SCAN single point, 2 runs (2 atoms): 1 s (6×6×6 k-mesh) and 4 s (15×15×15 k-mesh) on 4 vCPUs (Intel Xeon).", "r²SCAN single point with band energies, 3 runs (2 atoms, 9×9×9 k-mesh): from 2 s (bands at 2 k-points) to 8 s (bands at 413 k-points) on 4 vCPUs (Intel Xeon), summing to 15 s.", "r²SCAN+SOC single point with band energies, 4 runs (2 atoms, 1,024 k-points): from 16 s (bands at 7 k-points) to 20 s (bands at 44 k-points) on 4 vCPUs (AMD EPYC), summing to 73 s.", "BoltzTraP2, band interpolation and Boltzmann transport (2 atoms, 8 bands, 92 irreducible k-points): 16 s on 4 vCPUs (Intel Xeon).", "BoltzTraP2, band interpolation and search for valleys (2 atoms, 8 bands, 92 irreducible k-points): 22 s on 4 vCPUs (Intel Xeon).", "Together these used 8.7 vCPU-minutes."]}}